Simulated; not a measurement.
{"formula": "Eu2O2(SO4)", "space_group": "C2/c", "property": "sound speeds, the Debye temperature, and rough estimates of the thermal conductivity", "method": {"name": "Christoffel's equation for sound, starting from the crystal as relaxed in PBEsol", "program": "dft", "run_in": "PBEsol", "by_quantity": ["Debye temperature, longitudinal speed of sound, transverse speed of sound: PBEsol, from the elastic constants"], "in_general": "The elastic constants, from strained cells in the ground state's own method, give the speeds and the Debye temperature. Cahill's model gives the conductivity of a glass, and Slack's formula a rough one for the crystal, with no scattering calculated and the anharmonicity guessed from Poisson's ratio. In our test on 51 measured crystals, with r²SCAN's elastic constants, Slack's was typically off by a factor of 2.6, either way. The ground state's own program gives the stresses. Our own scripts fit the elastic constants to them, and apply the published formulas.", "caveats": ["The ground state's runs didn't search the filling of the open d or f shell, so a state of lower energy, perhaps with a gap, may have been missed."]}, "caution": "Some of these results are doubtful; see the notes after them.", "structure": {"cell": {"a": 13.559, "b": 4.195, "c": 8.131, "beta": 107.83}, "sites": [["Eu", "8f", 0.1703, 0.0091, 0.0846], ["S", "4e", 0, 0.4447, 0.25], ["O", "8f", 0.0009, 0.235, 0.399], ["O", "8f", 0.0948, 0.3567, 0.7969], ["O", "8f", 0.2449, 0.4815, 0.6225]], "relaxed_in": "PBEsol", "starting_structure": "a measured one from the Crystallography Open Database"}, "values": {"longitudinal_sound_speed_of_a_polycrystal_in_km/s": 5.14, "shear_sound_speed_of_a_polycrystal_in_km/s": 2.58, "Debye_mean_of_the_sound_speeds_in_km/s": 2.88, "highest_sound_speed_in_any_direction_in_km/s": 5.45, "lowest_sound_speed_in_any_direction_in_km/s": 2.15, "acoustic_impedance_of_a_polycrystal_in_MRayl": 33.5, "Debye_temperature_from_the_elastic_constants_in_K": 373, "least_lattice_thermal_conductivity_at_300_K_by_Cahill's_model_in_W/(m_K)": 0.96, "lattice_thermal_conductivity_at_300_K_by_Slack's_formula_in_W/(m_K)": null}, "notes_on_the_results": {"notes": ["Sound, from the elastic constants by the DFT code's PBEsol: in a polycrystal 5.14 km/s lengthwise and 2.58 in shear, from a bulk modulus of 114 GPa, a shear modulus of 43.4 GPa and a density of 6.52 g/cm³. Its acoustic impedance is 33.5 MRayl.", "The three waves' speeds in km/s are 4.91, 2.49 and 2.39 along a; 5.36, 3.13 and 2.39 along b; 5.09, 3.09 and 2.81 along c. Over all directions they range from 2.15 to 5.45.", "Debye temperature: 373 K, from a mean speed of 2.88 km/s, which is over the single crystal's directions and weights the slowest waves most.", "Cahill's model gives 0.96 W/(m K) at 300 K for the conductivity that its lattice would have as a glass, which is roughly the least that it could have.", "In PBEsol it is a metal, whose electrons carry and scatter heat, so Slack's estimate is left out.", "A strain moves atoms by up to 0.07 Å, so a constant may depend on the strain's size."]}, "run_times": {"this_calculation": ["PBEsol relaxation in a fixed cell for the elastic constants, 9 runs (18 atoms, 1,183 k-points, spin-polarised): from 3.1 min (3 steps) to 36 min (7 steps) on 16 vCPUs, summing to 2.3 h.", "PBEsol single point for the elastic constants (18 atoms, 1,183 k-points, spin-polarised): 3.8 min on 16 vCPUs (Intel Xeon).", "Together these used 37 vCPU-hours."]}}